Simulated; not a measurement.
{"title": "InCl leaving (*P)₂(*PCl)InCl, on bare InP(110) (after 1 Cl₂)", "sort": "desorption of a product", "process": "chemical etching, by neutral molecules or atoms in a vacuum, with no ions, light or solvent", "equation": "(*P)₂(*PCl)InCl → the surface without it + InCl(g)", "notation": "A star marks an atom that is bound to the rest of the solid, a dot a dangling bond, and (g) one molecule or atom in the gas.", "surface": "bare InP(110). The surface had already been through *In + *P + Cl₂(g) → *In–Cl + *P–Cl. Each earlier step gave the lowest such product that a search found, whatever its barrier.", "series": [{"series": "A surface atom desorbs with its end groups (the earlier steps: 1 × Cl₂ on one cation; what leaves with it: Cl)", "what_changes": "the surface and its site", "here": "bare InP(110); In"}, {"series": "A surface atom desorbs with its end groups (the surface: bare InP(110); the earlier steps: 1 × X₂ on one In; what leaves with it: X; the atom: In)", "what_changes": "the halogen X", "here": "Cl"}], "method": {"slab": "The slab was cut from the bulk crystal, with 5 atomic layers and a bare, relaxed back. The lowest 2 are held. For this record DFT relaxed all but the 24 held atoms of the slab's 62 (In₃₀P₃₀Cl₂), in a periodic cell of 12.49 by 11.77 Å at 90° (1.47 nm²) that is 25 Å high.", "dft": "Plane-wave PAW DFT, with a cutoff of 510 eV (around which the plane waves fade out), a 2×2 mesh of k-points shifted from Γ by 0.5 and 0.5 of a step, Gaussian smearing of 0.01 eV and a dipole correction. Each gas is one molecule in a box, at the same cutoff. Structures were converged on r²SCAN+rVV10's own forces, to 0.03 eV/Å unless a doubt says otherwise, by our optimiser, in which a learned potential only chooses the next point. Each energy is then a single point with a search for lower electronic states, magnetic ones included. The values in HSE06-D3(BJ), rev-vdW-DF2, RPBE and ωB97M-V are such single points on r²SCAN+rVV10's structures, and not those methods' own minima or saddles. RPBE has no dispersion term, so can put a state that dispersion binds, as it does a large adsorbed molecule, far too high.", "search": "Paths were searched with the potential PET-MAD (PET-MAD-S 1.6, learned from r²SCAN without spin), with D3(BJ) added. From 1 choice of reacting atoms it relaxed 283 poses with the bonds half made, tried to climb from 4 of them to saddles, and drove the bonds from 30 other starts, and found 27 paths, repeats included. 3 of the lowest paths were then tried in DFT. The record gives the lowest, preferring those without side reactions. Each saddle has a negative curvature in DFT, and was followed down on both sides. A lower path, or another reaction altogether, may exist. Beside those counts, a second search from 21 new starts, with another learned potential, offered DFT two further paths. The lowest product was also sought by a second search, from new starts.", "zero_point_terms": "They are harmonic, from the vibrations of 13 atoms at and around the reacting bonds, with all the others held."}, "known_errors": ["This sort of step hasn't been checked against measurements. Where 17 saddles from the same search were set against experiments, mostly for small molecules on silicon and metals, r²SCAN+rVV10's energy from the gas was off by 0.38 eV on average (70% of their mean size), and too low in 16.", "In a random 44 steps with a whole barrier, a harder search from another seed moved that by a mean 0.04 eV (3%), and lowered no highest saddle by over 0.05 eV, but in two it found only a barrier 0.3 or 0.5 eV (5 or 48%) higher. Of eight with a partial or stray path, it lowered one by 1.05 eV (75% of those barriers' mean). Of 11 with no barrier, it gave a saddle in one. ", "Energies are electronic ones, extrapolated to no smearing, with no zero-point, thermal or entropy terms and no spin–orbit coupling. They hold for this slab and coverage, and the slab's size wasn't varied for this case.", "A surface that earlier steps prepared may not be in its lowest form. "], "doubts": ["Some of these results are doubtful; see the notes after them."], "reacting_bonds": {"mechanism_searched": "The reacting In atom and its Cl are drawn away from every atom that holds them. They may rest on others before they desorb.", "site_and_mechanism": "directly", "bonds_to_break": ["In49–P43", "In49–P55", "In49–P59"]}, "outcome": "Two saddles were found on the path. The step's largest rise is from the surface before the step to the products apart. The group first moves to another site (In49–In53 and In49–P60 formed), so the saddles are those of that move, and not of its leaving.", "values": [{"quantity": "barrier, for a move to another site", "definition": "The energy of saddle 1 less that of the surface before the step. It's the path's largest rise from a minimum to a later saddle.", "eV": {"r²SCAN+rVV10": 2.56, "HSE06-D3(BJ)": 2.78, "rev-vdW-DF2": 2.05, "RPBE": 2.04}, "agreement": "The slab's 3 methods with dispersion span 0.73 eV, or 29% of r²SCAN+rVV10's value.", "zero_point_term_to_add_eV": {"r²SCAN+rVV10": -0.05}}, {"quantity": "reverse barrier, for a move to another site", "definition": "The energy of saddle 1 less that of intermediate 2. It's the largest such rise on the way back from the path's end.", "eV": {"r²SCAN+rVV10": 1.41, "HSE06-D3(BJ)": 1.48, "rev-vdW-DF2": 1.39, "RPBE": 1.31}, "agreement": "The slab's 3 methods with dispersion span 0.09 eV, or 6% of r²SCAN+rVV10's value.", "zero_point_term_to_add_eV": {"r²SCAN+rVV10": -0.02}}, {"quantity": "largest rise", "definition": "Each method's own largest rise from one state to a later one, between the reactants and the products, among the states that it calculated. In r²SCAN+rVV10 it's from the surface before the step to the products apart.", "eV": {"r²SCAN+rVV10": 2.83, "HSE06-D3(BJ)": 3.12, "rev-vdW-DF2": 2.1, "RPBE": 2.04}, "agreement": "The slab's 3 methods with dispersion span 1.02 eV, or 36% of r²SCAN+rVV10's value.", "zero_point_term_to_add_eV": {"r²SCAN+rVV10": -0.05}}, {"quantity": "reaction energy", "definition": "The energy of the products apart less that of the surface before the step. It's negative where the step releases energy. The surface after is the lowest of 2 relaxed forms.", "eV": {"r²SCAN+rVV10": 2.83, "HSE06-D3(BJ)": 3.12, "rev-vdW-DF2": 2.1, "RPBE": 1.48}, "agreement": "The slab's 3 methods with dispersion agree on the sign, and span 1.02 eV, or 36% of r²SCAN+rVV10's value. RPBE, without dispersion, has the same sign as r²SCAN+rVV10.", "zero_point_term_to_add_eV": {"r²SCAN+rVV10": -0.05}}, {"quantity": "reaction energy before anything leaves, for a move to another site", "definition": "The energy of the path's end less that of the surface before the step.", "eV": {"r²SCAN+rVV10": 1.58, "HSE06-D3(BJ)": 1.79, "rev-vdW-DF2": 1.16, "RPBE": 1.04}, "agreement": "The slab's 3 methods with dispersion agree on the sign, and span 0.63 eV, or 40% of r²SCAN+rVV10's value. RPBE, without dispersion, has the same sign as r²SCAN+rVV10.", "zero_point_term_to_add_eV": {"r²SCAN+rVV10": -0.03}}, {"quantity": "desorption energy of what leaves", "definition": "The energy of the products apart less that of the path's end. It includes the surface's relaxation afterwards, and no barrier to it was searched for.", "eV": {"r²SCAN+rVV10": 1.25, "HSE06-D3(BJ)": 1.33, "rev-vdW-DF2": 0.94, "RPBE": 0.45}, "agreement": "The slab's 3 methods with dispersion agree on the sign, and span 0.39 eV, or 31% of r²SCAN+rVV10's value. RPBE, without dispersion, has the same sign as r²SCAN+rVV10.", "zero_point_term_to_add_eV": {"r²SCAN+rVV10": -0.02}}], "notes": ["Where two minima follow each other on the path, the saddle between them wasn't located. They can differ in conformation or in bonding.", "A separate search over sites and conformers found no product of this equation alone that lies more than 0.05 eV below this path's.", "No rate is given, since the barrier or the vibrations that were calculated don't support one.", "HSE06-D3(BJ)'s values are less sure, since the program warned of intermediate 2 (dispersion reference change)."], "states": {"about": "All of these are r²SCAN+rVV10's, unless a key names another method. An atom's number is its place in the cell, and a bonded neighbour is any atom within about 1.3 times the sum of the covalent radii, which at a saddle can be a mere contact. Energies count from the surface before the step, with any arriving gas far away. An imaginary wavenumber is from DFT's curvature along a direction that the optimiser's model gave, so its size is a lower limit. Atoms' moments are Hirshfeld's. A slab's gap and edges are those of the whole thin slab at its k-points, surface states and underside included, so they aren't the material's own. Those points omit Γ, so they can overstate even the slab's gap, and serve only to compare states. Where a molecule has no bound empty level, its LUMO is a state of its box. The dipole is the whole cell's, and is positive where its positive end is on top.", "in_order": [{"state": "the surface before the step", "is": "a minimum", "energy_eV": 0.0, "lengths_Å": {"In49–P43": 2.56, "In49–P55": 2.66, "In49–P59": 2.51}, "bonded_neighbours_Å": {"P43": "In28 2.53, In39 2.55, In37 2.56, In49 2.56", "In49": "Cl61 2.37, P59 2.51, P43 2.56, P55 2.66", "P55": "Cl62 2.08, In51 2.56, In40 2.58, In49 2.66", "P59": "In53 2.49, In49 2.51, In38 2.54"}, "bader_charges_e": {"P43": -0.96, "In49": 1.13, "P55": -0.12, "P59": -0.8}, "gap_eV": {"r²SCAN+rVV10": 1.9, "HSE06-D3(BJ)": 2.29}, "band_edges_from_the_vacuum_eV": {"r²SCAN+rVV10": {"highest_filled": -6.06, "lowest_empty": -4.16}, "HSE06-D3(BJ)": {"highest_filled": -6.28, "lowest_empty": -4.0}}, "dipole_e_Å": -0.34}, {"state": "the path's start", "is": "a minimum", "energy_eV": 0.0, "lengths_Å": {"In49–P43": 2.56, "In49–P55": 2.65, "In49–P59": 2.51}}, {"state": "intermediate 1", "is": "a minimum", "energy_eV": 2.46, "lengths_Å": {"In49–P43": 2.75, "In49–P55": 4.24, "In49–P59": 4.04}, "other_bonds_since_the_reactants": "In49–P56 and In49–P60 formed"}, {"state": "saddle 1", "is": "a saddle", "energy_eV": 2.56, "lengths_Å": {"In49–P43": 2.81, "In49–P55": 4.33, "In49–P59": 3.38}, "imaginary_wavenumber_per_cm": 99, "bonded_neighbours_Å": {"P43": "In37 2.56, In28 2.59, In39 2.63, In49 2.81, P59 2.76", "In49": "Cl61 2.37, P43 2.81, P60 2.89, P56 2.97", "P55": "Cl62 2.12, In51 2.53, In40 2.57", "P59": "In53 2.51, In38 2.58, P43 2.76"}, "bader_charges_e": {"P43": -0.76, "In49": 1.01, "P55": -0.03, "P59": -0.59}, "moments_muB": {"cell": 0.0, "P59": 0.28, "In49": -0.12}, "gap_eV": {"r²SCAN+rVV10": 0.4, "HSE06-D3(BJ)": 0.64}, "dipole_e_Å": -0.4, "other_bonds_since_the_reactants": "In49–P56 and In49–P60 formed"}, {"state": "intermediate 2", "is": "a minimum", "energy_eV": 1.15, "lengths_Å": {"In49–P43": 3.57, "In49–P55": 5.13, "In49–P59": 3.09}, "bonded_neighbours_Å": {"P43": "P59 2.28, In28 2.55, In37 2.58, In39 2.78", "In49": "Cl61 2.76, P60 2.98, P59 3.09", "P55": "Cl62 2.13, In51 2.54, In40 2.58", "P59": "P43 2.28, In53 2.67, In38 2.71, In49 3.09"}, "bader_charges_e": {"P43": -0.72, "In49": 0.66, "P55": -0.06, "P59": -0.55}, "gap_eV": {"r²SCAN+rVV10": 1.43, "HSE06-D3(BJ)": 1.82}, "dipole_e_Å": -0.05, "other_bonds_since_the_reactants": "P43–P59, In49–P60 and In53–Cl61 formed"}, {"state": "saddle 2", "is": "a saddle", "energy_eV": 2.29, "lengths_Å": {"In49–P43": 4.3, "In49–P55": 6.38, "In49–P59": 3.71}, "imaginary_wavenumber_per_cm": 68, "bonded_neighbours_Å": {"P43": "P59 2.29, In28 2.55, In37 2.59, In39 2.78", "In49": "Cl61 2.45, P60 2.87, In53 3.34", "P55": "Cl62 2.13, In51 2.54, In40 2.58", "P59": "P43 2.29, In53 2.60, In38 2.68"}, "bader_charges_e": {"P43": -0.7, "In49": 0.64, "P55": -0.05, "P59": -0.43}, "gap_eV": {"r²SCAN+rVV10": 1.08, "HSE06-D3(BJ)": 1.46}, "dipole_e_Å": -0.33, "other_bonds_since_the_reactants": "In49–P60 formed"}, {"state": "the path's end", "is": "a minimum", "energy_eV": 1.58, "lengths_Å": {"In49–P43": 5.11, "In49–P55": 7.48, "In49–P59": 4.48}, "bonded_neighbours_Å": {"P43": "P59 2.29, In28 2.55, In37 2.58, In39 2.76", "In49": "Cl61 2.37, P60 2.84, P58 3.08, In53 2.91", "P55": "Cl62 2.13, In51 2.54, In40 2.58", "P59": "P43 2.29, In38 2.66, In53 2.67"}, "bader_charges_e": {"P43": -0.7, "In49": 0.78, "P55": -0.04, "P59": -0.44}, "gap_eV": {"r²SCAN+rVV10": 1.47, "HSE06-D3(BJ)": 1.86}, "dipole_e_Å": -0.43, "other_bonds_since_the_reactants": "P43–P59, In49–In53, In49–P58 and In49–P60 formed"}, {"state": "the surface after the step", "is": "a minimum", "bonded_neighbours_Å": {"P43": "P59 2.29, In28 2.55, In37 2.58, In39 2.78", "P55": "Cl62 2.13, In51 2.54, In40 2.58", "P59": "P43 2.29, In53 2.58, In38 2.72"}, "bader_charges_e": {"P43": -0.7, "P55": -0.05, "P59": -0.43}, "gap_eV": {"r²SCAN+rVV10": 1.56, "HSE06-D3(BJ)": 1.98}, "band_edges_from_the_vacuum_eV": {"r²SCAN+rVV10": {"highest_filled": -5.73, "lowest_empty": -4.17}, "HSE06-D3(BJ)": {"highest_filled": -5.95, "lowest_empty": -3.97}}, "dipole_e_Å": -0.07, "other_bonds_since_the_reactants": "P43–P59 formed"}, {"state": "the leaving gas", "is": "a molecule of InCl", "bonded_neighbours_Å": {"In49": "Cl61 2.41"}, "bader_charges_e": {"In49": 0.68}, "homo_lumo_gap_eV": {"r²SCAN+rVV10": 4.3, "HSE06-D3(BJ)": 4.72}}]}, "structures": {"about": "Positions in Å of the reacting groups and the atoms that hold them, with the vacuum along +z. The minima and saddles are r²SCAN+rVV10's. The slab is periodic in its plane, so two bonded atoms may be printed a cell apart.", "the path's start": "In28 4.13 11.76 10.41; In37 2.10 8.81 12.57; In38 2.10 14.65 12.56; In39 6.20 8.81 12.59; In40 6.23 14.77 12.35; P43 4.16 10.34 12.50; In49 3.93 11.84 14.56; In51 8.52 12.11 14.12; In53 0.03 12.20 14.18; P55 6.21 13.18 14.39; P56 6.26 7.54 14.81; P58 -2.08 7.51 14.77; P59 2.06 13.49 14.83; P60 2.07 7.54 14.79; Cl61 4.26 10.45 16.45; Cl62 6.35 14.57 15.93", "saddle 1": "In28 4.10 11.79 10.44; In37 2.09 8.86 12.39; In38 2.19 14.53 12.59; In39 6.08 8.97 12.47; In40 6.32 14.63 12.50; P43 3.99 10.55 12.70; In49 4.00 9.67 15.37; In51 8.61 12.22 14.13; In53 0.21 12.10 14.02; P55 6.35 13.24 14.66; P56 6.09 7.66 14.72; P58 -2.14 7.63 14.80; P59 2.68 12.52 14.13; P60 2.12 7.59 14.68; Cl61 3.98 10.33 17.65; Cl62 6.91 14.89 15.87", "saddle 2": "In28 4.10 11.77 10.38; In37 2.02 8.81 12.45; In38 2.36 14.45 12.45; In39 6.08 9.08 12.77; In40 6.40 14.64 12.49; P43 3.81 10.67 12.66; In49 1.71 9.77 16.30; In51 8.83 12.28 14.20; In53 0.45 11.95 14.11; P55 6.67 13.48 14.78; P56 6.20 7.52 14.80; P58 -2.19 7.39 14.79; P59 3.02 12.36 13.99; P60 2.02 7.44 14.66; Cl61 -0.48 9.15 17.21; Cl62 7.41 15.21 15.78", "the path's end": "In28 4.13 11.79 10.38; In37 2.01 8.82 12.37; In38 2.36 14.32 12.57; In39 6.07 9.09 12.75; In40 6.41 14.70 12.53; P43 3.80 10.65 12.64; In49 0.19 9.23 15.97; In51 8.79 12.27 14.20; In53 0.35 11.63 14.33; P55 6.62 13.46 14.78; P56 6.22 7.60 14.85; P58 -2.00 7.48 14.71; P59 2.95 12.21 14.08; P60 2.01 7.52 14.61; Cl61 0.11 8.05 18.02; Cl62 7.37 15.15 15.83"}, "notes_on_the_results": {"doubts": ["In49–P55 and In49–P59 parted between the path's start and intermediate 1, where no saddle was located, so the saddles given are those of other parts of the step.", "Intermediate 1 lies 2.46 eV above the path's start. No path up to it was converged, so a higher saddle may lie there.", "The relaxation of intermediate 1 ran out of steps, with a largest force of 0.05 eV/Å."]}, "run_times": ["search for the lowest product with the learned potential PET-MAD and D3(BJ), 2 runs (62 atoms): 75 to 82 s each on 16 vCPUs (Intel Xeon).", "r²SCAN+rVV10 relaxation, with the learned potential PET-MAD choosing the steps, 9 runs (60 to 62 atoms): 28 to 453 s each on 16 vCPUs (AMD EPYC, AMD EPYC 9755, Intel Xeon 6975P-C).", "r²SCAN+rVV10 single point, with a search for lower electronic states, 15 runs (60 to 62 atoms): 65 to 405 s each on 16 vCPUs (AMD EPYC, AMD EPYC 9755, Intel Xeon 6975P-C).", "r²SCAN+rVV10 relaxation of a molecule in the DFT code, with the learned potential PET-MAD choosing the steps, 3 runs (2 atoms): 10 to 23 s each on 8 vCPUs (AMD EPYC, AMD EPYC 9755).", "r²SCAN+rVV10 single point of a molecule in the DFT code, with a search for lower electronic states, 3 runs (2 atoms): 13 to 29 s each on 8 vCPUs (AMD EPYC, AMD EPYC 9755).", "relaxations with the learned potential PET-MAD and D3(BJ) (62 atoms): 52 s on 8 vCPUs (Intel Xeon).", "search for the step's paths with the learned potential PET-MAD and D3(BJ), 2 runs (62 atoms): 866 to 897 s each on 16 vCPUs (AMD EPYC, Intel Xeon).", "starts for a second search with the learned potential PET-MAD and D3(BJ), 2 runs (62 atoms): 60 to 61 s each on 8 vCPUs (Intel Xeon).", "searches for saddles and their ends with a learned potential, and not DFT, 2 runs (62 atoms): 37 to 56 s each on one shared H100.", "single points on a second search's paths with the learned potential PET-MAD and D3(BJ), 2 runs (62 atoms): 30 to 36 s each on 4 vCPUs (AMD EPYC, Intel Xeon).", "r²SCAN+rVV10 search for saddles and their ends in the DFT code, with the learned potential PET-MAD choosing the steps, 2 runs (62 atoms): 21,440 to 29,827 s each on 16 vCPUs (AMD EPYC, Intel Xeon 6975P-C).", "first guesses at the step's saddles with the learned potential PET-MAD and D3(BJ) (62 atoms): 78 s on 16 vCPUs (Intel Xeon).", "relaxations with a learned potential, and not DFT (60 atoms): 7 s on one shared H100.", "checks of the proposed structures with the learned potential PET-MAD and D3(BJ) (62 atoms): 17 s on 8 vCPUs (AMD EPYC).", "rev-vdW-DF2 single point of a molecule in the DFT code, with a search for lower electronic states, 2 runs (2 atoms): 16 to 21 s each on 8 vCPUs (AMD EPYC 9755).", "RPBE single point of a molecule in the DFT code, with a search for lower electronic states, 2 runs (2 atoms): 8 to 9 s each on 8 vCPUs (AMD EPYC 9755).", "HSE06-D3(BJ) single point of a molecule in the DFT code, with a search for lower electronic states, 2 runs (2 atoms): 14 to 27 s each on 8 vCPUs (AMD EPYC 9755).", "ωB97M-V single point of a molecule in the DFT code, with a search for lower electronic states (2 atoms): 34 s on 8 vCPUs (AMD EPYC 9755).", "rev-vdW-DF2 single point, with a search for lower electronic states, 3 runs (60 to 62 atoms): 47 to 101 s each on 16 vCPUs (AMD EPYC, AMD EPYC 9755).", "RPBE single point, with a search for lower electronic states, 3 runs (60 to 62 atoms): 43 to 79 s each on 16 vCPUs (AMD EPYC, AMD EPYC 9755, Intel Xeon 6975P-C).", "HSE06-D3(BJ) single point, with a search for lower electronic states, 3 runs (60 to 62 atoms): 17 to 27 s each on one H100.", "ωB97M-V single point, with a search for lower electronic states, 3 runs (60 to 62 atoms): 50 to 68 s each on one H100.", "r²SCAN+rVV10 force constants by finite differences in the DFT code, 7 runs (60 to 62 atoms): 992 to 6,147 s each on 16 vCPUs (AMD EPYC 9755, Intel Xeon 6975P-C).", "r²SCAN+rVV10 force constants by finite differences in the DFT code, 2 runs (2 atoms): 34 to 44 s each on 8 vCPUs (AMD EPYC 9755).", "rev-vdW-DF2 single points on 4 structures in the DFT code, with a search for lower electronic states (62 atoms): 515 s on 16 vCPUs (Intel Xeon 6975P-C).", "RPBE single points on 4 structures in the DFT code, with a search for lower electronic states (62 atoms): 455 s on 16 vCPUs (Intel Xeon 6975P-C).", "HSE06-D3(BJ) single points on 4 structures in the DFT code, with a search for lower electronic states (62 atoms): 84 s on one H100."]}